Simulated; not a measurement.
{"formula": "LaBiCu2O2Se2", "space_group": "P4mm", "property": "point defect", "of": {"defect": "Pb on Bi's site"}, "method": {"name": "HSE06 supercell at one k-point, with the atoms held where r²SCAN left them after a search in PBEsol, and corrected for its size", "program": "VASP 6.6.1, with our DFT code for the band gap and the permittivities, and pydefect 0.10.1 for the correction"}, "notes": ["Charges from +1 to −1 were calculated, in a supercell of 64 atoms whose images lie 11.3 Å apart. There, at one mean-value k-point, away from Γ, VASP relaxed eight defect structures with PBEsol, and then, with r²SCAN, the best at each charge that the defect held. A relaxation stops, often at its first step in the second functional, once it is predicted to gain under 4 meV more in the first or 8 meV in the second, and that gain is counted. One that runs out of steps may have up to 50 meV left. The size correction (after Kumagai and Oba) uses a static permittivity of 23 to 63 by axis, from our DFT code's perturbation theory with r²SCAN. That functional gives this crystal a direct gap of only 0.48 eV, so the permittivity is a rough one, from a coarse k-mesh that avoids the points of high symmetry.", "Spin–orbit coupling is left out, and could move a level in the 6p shell of Pb by half an eV or more, though hardly one in its 6s shell.", "Only the nearest neighbours are listed, so longer bonds may be left out.", "A shallow level's depth isn't the hybrid's own, since the model takes its mass and permittivity from the study in r²SCAN.", "The remaining notes are on the crystal's structure and ground state.", "r²SCAN binds monovalent Cu in oxides too weakly against divalent Cu and the metal, by about 0.1 eV for each Cu atom in our test against measurement. So it makes Cu₂O unstable against CuO and Cu, though the real one is stable.", "The ground state's two gaps alone don't show whether spin–orbit coupling has inverted the bands.", "r²SCAN puts Cu's and Ag's filled d levels too high, so such a compound's gap is typically 0.6 to 1.1 eV too narrow, and can close.", "With spin–orbit coupling a gap in r²SCAN is usually too narrow, unless the bands are inverted, so it needn't be nearer the real one than the gap without."], "caution": "Some of these results are doubtful; see the notes after them.", "values": {"host_band_gap_eV": 1.01, "stable_charges": [0, -1], "transition_levels": [{"charges": "0/-1", "above_valence_band_eV": 0.01, "below_conduction_band_eV": 1.0, "kind": "shallow acceptor"}]}, "structure": {"cell": {"a": 3.994, "c": 8.902}, "sites": [["La", "1a", 0, 0, 0], ["Bi", "1b", 0.5, 0.5, 0.2795], ["Cu", "2c", 0.5, 0, 0.6483], ["O", "2c", 0.5, 0, 0.1498], ["Se", "1a", 0, 0, 0.4843], ["Se", "1b", 0.5, 0.5, 0.8223]], "relaxed_in": "r²SCAN", "starting_structure": "a calculated one from the Open Quantum Materials Database"}, "ground_state": {"method": "r²SCAN", "program": "our DFT code", "energy_above_hull_meV_per_atom": 8, "magnetic_order": "none"}, "notes_on_the_results": {"notes": ["VASP then ran HSE06 on two of the defect's structures and on the perfect cell, with the atoms held. Those are the states that were stable in r²SCAN or might become so, and the hybrid hasn't tested any other charge. The valence-band top is the perfect cell's highest level, moved by r²SCAN's step from its k-point to the true top, and the gap of 1.0 eV is HSE06's by our DFT code. These values leave out spin–orbit coupling, which narrows the ground state's gap by 0.22 eV.", "As the Fermi level rises through the gap, the defect's charge goes from 0 to −1. (0/−1) is shallow: no deeper state of its hole was found, and a hydrogen-like model with a calculated band mass of 1.5 free-electron masses binds it by roughly 0.01 eV. No positive state was found to be stable in the gap.", "Counting from the valence-band top, the study from r²SCAN's energies, in the same gap, has (0/−1) shallow, about 0.01 eV from the valence-band top by a hydrogen-like model.", "At a charge of −1, it has 4 O at 2.49 Å and 4 Se at 3.32 Å, where Bi had 4 O at 2.31 Å and 4 Se at 3.36 Å.", "In HSE06 some of the charge is in a band at a charge of 0, so that state is left out.", "These further numbers aren't settled. A state at a charge of 0 isn't counted, since some of the charge is in a band. If it is counted, then by HSE06's own states, at 0 and −1, (0/−1) lies 0.13 eV above the valence-band top. The energy of so spread a hole depends on the cell. At its one k-point, the perfect crystal's highest filled level lies 0.05 eV below the valence-band top, and the hole gains up to 0.12 eV by exchange with itself."], "on_the_method": {"known_error": "Only two deep acceptors' levels were checked, which were 0.06 and 0.13 eV deeper than measured."}}, "run_times": {"this_property": ["Our DFT code, r²SCAN single point, 2 runs (8 atoms): 7 s (64 k-points) and 7 s (294 k-points) on 4 vCPUs (AMD EPYC).", "Our DFT code, HSE06 single point with band energies (8 atoms, 147 k-points, bands at 1 k-point): 56 s on 16 vCPUs (AMD EPYC).", "Our DFT code, r²SCAN single point with band energies (8 atoms, 128 k-points, bands at 4 k-points): 9 s on 4 vCPUs (AMD EPYC).", "Our DFT code, r²SCAN DFPT permittivity and Born charges with their ground state (8 atoms, 64 k-points): 4.7 min on 4 vCPUs (AMD EPYC).", "Our DFT code, r²SCAN DFPT Γ-point phonons with their ground state (8 atoms, 64 k-points): 21 min on 4 vCPUs (AMD EPYC).", "pydefect, finite-size charge corrections, 8 runs: 2 to 3 s each on 4 vCPUs, summing to 17 s.", "Its runs, timed or not, include those on the perfect crystal, and the semilocal search for the defect's structures."]}}